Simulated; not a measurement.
{"formula": "CsKPuF6", "space_group": "P-31c", "property": "relaxed structure and formation energy", "method": {"name": "r²SCAN", "program": "dft", "known_error": "On compounds of Pa to Cm in our tests, with or without rVV10, it missed over 50 measured formation enthalpies by 0.07 to 0.08 eV per atom and 147 volumes by 2.2% on average."}, "notes": ["A learned potential took the relaxation's first steps, and DFT finished it. No distortion of lower symmetry was looked for, except any that an order of spins or orbitals brings, so the crystal may be unstable against one.", "The values with spin–orbit coupling rest on a further run, with no atom moved and the spins started along c. All the others leave it out. With Pa to Cm we haven't tested the coupling's effect on the formation energy against measurement, and it can differ much between functionals and between programs.", "The hull is built from a list of measured and predicted phases of these elements, in the same method. Most of those were relaxed by a learned potential and then loosely by DFT, which in a few left the potential's cell as it was.", "In our tests the cohesive energies of Th to Cm missed by up to 1 eV per atom.", "The density takes Pu's mass number as 244.", "The formation energy is relative to bcc Cs, bcc K, distorted δ-Pu (not its usual form, antiferromagnetic in r²SCAN, unlike the real metal) and F₂ molecules.", "Our list of phases has no other structure of this formula, so none was compared.", "A partly filled 5f shell has several states in r²SCAN, and a calculation can end in one that is up to 0.1 eV per atom above the lowest, with another gap and another ranking of the magnetic orders.", "The moments on plutonium are the spins alone, without the orbital moment, which opposes the spin and is usually as large or larger. The real moments on plutonium, and their order, may be quite different, or they may vanish.", "Plutonium has no stable isotope, so this crystal is radioactive.", "With spin–orbit coupling a gap in r²SCAN is usually too narrow, so it needn't be nearer the real one than the gap without.", "r²SCAN can choose the wrong magnetic order, or give one to a crystal that really has none."], "caution": "Some of these results are doubtful; see the notes after them.", "structure": {"cell": {"a": 6.671, "c": 11.413}, "sites": [["Cs", "2b", 0, 0, 0], ["K", "2c", "1/3", "2/3", 0.25], ["Pu", "2d", "2/3", "1/3", 0.25], ["F", "12i", 0.0535, 0.4003, 0.6483]], "relaxed_in": "r²SCAN", "before_relaxation": {"source": "a calculated one from the Alexandria database", "space_group": "P-31c", "cell": {"a": 6.706, "c": 11.54}, "sites": [["Cs", "2b", 0, 0, 0], ["K", "2c", "1/3", "2/3", 0.25], ["Pu", "2d", "2/3", "1/3", 0.25], ["F", "12i", 0.0583, 0.4026, 0.6472]]}}, "values": {"formation_energy_eV_per_atom": -3.512, "energy_above_hull_meV_per_atom": 66, "cohesive_energy_eV_per_atom": 4.63, "band_gap_eV": 1.5, "gap_is_direct": true, "least_direct_gap_eV": 1.5, "density_g_per_cm3": 4.0, "volume_Å3_per_atom": 24.43, "magnetic_order": "ferromagnetic", "kind_of_order_is_decided_in_this_method": false, "net_moment_μB_per_formula_unit": 4.0, "formation_energy_with_spin_orbit_eV_per_atom": -3.526, "band_gap_with_spin_orbit_eV": 1.28, "dimensions_of_bonding": 3, "is_polar": false, "nearest_neighbours_Å": {"Pu–F": 2.16, "K–F": 2.66, "Cs–F": 3.03}, "neighbours": {"Cs": "6 F at 3.03 Å [CsF₆ octahedron]", "K": "6 F at 2.66 Å", "Pu": "6 F at 2.16 Å [PuF₆ octahedron, angles 83 to 94°]", "F": "1 Pu at 2.16 Å, 1 K at 2.66 Å and 1 Cs at 3.03 Å"}, "shortest_distances_of_other_pairs_Å": {"K–Pu": 3.85}, "lowest_mixture_of_other_formulas": [{"formula": "Cs3PuF7", "space_group": "Cm", "share_of_atoms": 0.407, "formation_energy_eV_per_atom": -3.447, "structure_is_by_analogy": true}, {"formula": "K7Pu6F31", "space_group": "R3", "share_of_atoms": 0.326, "formation_energy_eV_per_atom": -3.724, "structure_is_by_analogy": true}, {"formula": "K2PuF6", "space_group": "Immm", "share_of_atoms": 0.267, "formation_energy_eV_per_atom": -3.601, "structure_is_by_analogy": true}], "energy_above_that_mixture_meV_per_atom": 66}, "notes_on_the_results": {"notes": ["The magnetic order is undecided, since the lowest states are too close to rank with confidence.", "A distortion to a lower symmetry strains the crystal by up to 1.5% and shifts atoms by up to 0.05 Å, which is averaged out in the structure that is given.", "The band gap is direct, at Γ. Both edges of the gap belong to the majority spin. The conduction bands are as low at M, to within 0.01 eV. r²SCAN puts the filled 5f levels of plutonium too high and the empty ones too low, so the real gap may be much wider than r²SCAN's, as it was by 1.5 to 2 eV in our tests of three dioxides."]}, "run_times": {"relaxation_and_ground_state": ["The learned potential PET-OMat, first guess at the structure, which DFT may not use (18 atoms): 8 s on 4 vCPUs (AMD EPYC).", "r²SCAN single point, 4 runs (18 atoms, spin-polarised): from 18 s (18 k-points, light settings) to 28 s (32 k-points) on 4 vCPUs (AMD EPYC), summing to 88 s.", "r²SCAN single point, 12 runs (spin-polarised): from 23 s (36 atoms, 9 k-points, light settings) to 4.7 min (36 atoms, 54 k-points) on 16 vCPUs, summing to 25 min.", "r²SCAN relaxation, 2 runs (spin-polarised): 92 s (18 atoms, 32 k-points, 7 steps) and 4.2 min (36 atoms, 12 k-points, 8 steps) on 16 vCPUs (Intel Xeon).", "r²SCAN single point with band energies, 3 runs (18 atoms, spin-polarised): from 44 s (18 k-points, bands at 15 k-points) to 1.8 min (108 k-points, bands at 41 k-points) on 16 vCPUs (Intel Xeon), summing to 4.2 min.", "r²SCAN+SOC single point with band energies, 2 runs (18 atoms, 18 k-points): 13 min (bands at 15 k-points) and 27 min (with a search for the band edges over many further k-points) on 16 vCPUs (Intel Xeon).", "Together these used 20 vCPU-hours."]}}